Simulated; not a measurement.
{"formula": "Fe14AlSi", "space_group": "P4/mmm", "property": "magnetic moments under pressure", "method": {"name": "r²SCAN, from cells of slightly less and more volume with the shape and atoms relaxed, at 0 K", "program": "dft", "known_error": "In our tests of r²SCAN on three strongly magnetic metals, the net moment's fall with pressure was within 12% of the measured one in two of them, but three times too small in YFe₂, and in 29 crystals whose d ln m/d ln V was 1 or more, another meta-GGA found no magnetic order in half, and typically differed by a factor of two in the rest."}, "notes": ["The remaining notes are on the crystal's structure and ground state.", "r²SCAN puts the magnetic metals Cr, Fe and Co too low in energy beside many of their compounds, so one that has been made can seem unstable, most of all where that element is among its competing phases.", "r²SCAN can give a metal moments that are too large, or that the real one lacks, and can choose the wrong order."], "values": {"log_moment_slope_with_log_volume": 0.7, "hydrostatic_bulk_modulus_GPa": 168}, "structure": {"cell": {"a": 5.747, "c": 5.677}, "sites": [["Fe", "1a", 0, 0, 0], ["Fe", "1c", 0.5, 0.5, 0], ["Fe", "2e", 0, 0.5, 0.5], ["Fe", "2f", 0, 0.5, 0], ["Fe", "8r", 0.2523, 0.2523, 0.2458], ["Al", "1b", 0, 0, 0.5], ["Si", "1d", 0.5, 0.5, 0.5]], "relaxed_in": "r²SCAN", "starting_structure": "a calculated one from the Alexandria database"}, "ground_state": {"method": "r²SCAN", "program": "dft", "energy_above_hull_meV_per_atom": 11, "magnetic_order": "ferromagnetic"}, "notes_on_the_results": {"notes": ["With 2% less and more volume (steps of 0.02 in ln V), and the shape and atoms relaxed, in the same magnetic order, the pressure changes by +3.49 and −3.23 GPa, which is a bulk modulus of 168 GPa. Each 1% of volume changes a by 0.32% and c by 0.36%.", "The integral of the spin density's size, which is 2.50 μB per atom, changes by −1.43% when squeezed and by +1.35% when stretched, so d ln m/d ln V is 0.70. The net moment changes by −0.472 and +0.442 μB per formula unit."]}, "run_times": {"this_property": ["r²SCAN relaxation in a fixed cell, 7 runs (16 atoms, 432 k-points, spin-polarised): from 22 s (1 step) to 36 s (3 steps) on 16 vCPUs (AMD EPYC), summing to 3.3 min."]}}